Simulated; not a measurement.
{"series": "The residual resistivity of metals with Ru on sites of the host, about 12 for each 100 of all the crystal's sites", "what_changes": "the host", "about": "These values are gathered from the members' own records, and the series may have further members that aren't given here. A pair of members is compared in the methods that have both. The methods disagree on it if two put it in opposite orders, each by more than any stated margin, and it's otherwise too close to tell if one is within that margin. Signs are counted likewise. A percentage is null where the mean size is within the margin. Agreement between methods doesn't show that they're right.", "quantities": [{"quantity": "the residual resistivity, in µΩ·cm", "methods_and_checks": ["The Kubo–Greenwood formula on plane-wave DFT in VASP, with our own extrapolation from an added scattering rate η to none, in three random supercells of about 200 sites, with their atoms at rest after relaxations by a learned potential and then PBEsol. The cells' scatter leaves a value unsure by several per cent or more, in all the methods alike, so close members' order is unsure. We didn't calculate whether a crystal would hold so much disorder. We compared about 680 of our results with about 3 defects for each 100 sites, in PBEsol, with the dilute limit by another method and program, which they needn't match exactly. In hosts with ample carriers, about 530 defects with no spin gave a median of 0.99 times that limit, with four fifths between 0.78 and 1.22 times, and all between 0.3 and 2.5. Another 70 weak scatterers, whose limit is under 5 µΩ·cm, gave 0.8 to 2.3 times, and 34 that were run with spin 0.2 to 1.9. In semimetals and other hosts with few carriers, 46 gave 0.1 to 3.3 times. That leaves out the cases that we call unresolved and ten whose guests lay in another place, and no larger amount was compared. The functionals share these errors, so their spread is no bound on them. This method narrowly passed its lab check on crystals. r²SCAN (or PBEsol, for three with moments) was off by a factor of 1.32 on average, where our limit for passing is 1.35, against the measured residual resistivities of 21 crystals with 2 to 26% of vacancies or solutes. It gave 0.6 to 1.3 times the measured value, but 3.5 times for one nitride whose perfect crystal is unstable. It put in the right order all ten pairs that differ only in amount, and whose measured values differ by over 20%. None had interstitials or exchanged atoms, and none was of NiAl, TiN, Ru, Mo, Rh or Ir."], "members": [{"member": "Cu (fcc), with 12.0 for each 100 of all its sites", "r²SCAN": 110.0, "PBEsol": 109.0, "LDA": 109.0}, {"member": "Al (fcc), with 12.0 for each 100 of all its sites", "r²SCAN": 71.4, "PBEsol": 69.5, "LDA": 69.0}, {"member": "Ir (fcc), with 12.0 for each 100 of all its sites", "note": "Spin–orbit coupling, which these values lack, raised the resistivity of a lone defect of their sort by 55% in our other runs.", "r²SCAN": 1.8, "PBEsol": 1.6, "LDA": 1.7}, {"member": "Mo (bcc), with 12.0 for each 100 of all its sites", "r²SCAN": 25.5, "PBEsol": 24.9, "LDA": 24.6}, {"member": "Rh (fcc), with 12.0 for each 100 of all its sites", "r²SCAN": 5.3, "PBEsol": 5.0, "LDA": 5.0}, {"member": "Ta (bcc), with 12.0 for each 100 of all its sites", "r²SCAN": 20.1, "PBEsol": 19.0, "LDA": 18.4}, {"member": "W (bcc), with 12.0 for each 100 of all its sites", "r²SCAN": 36.0, "PBEsol": 33.5, "LDA": 31.5}], "agreement": {"margin": 2.0, "all methods": {"on_each_member's_sign": {"agree": 6, "disagree": 0, "too_close_to_tell": 1}, "on_each_pair's_order": {"agree": 21, "disagree": 0}}, "PBEsol against r²SCAN": {"on_each_member's_sign": {"agree": 6, "disagree": 0, "too_close_to_tell": 1}, "on_each_pair's_order": {"agree": 21, "disagree": 0}, "mean_difference": -1.09, "mean_absolute_difference_as_percent_of_the_mean_size": 2.8, "mean_absolute_difference_in_changes_between_members_as_percent_of_their_mean_size": 2.2}, "LDA against r²SCAN": {"on_each_member's_sign": {"agree": 6, "disagree": 0, "too_close_to_tell": 1}, "on_each_pair's_order": {"agree": 21, "disagree": 0}, "mean_difference": -1.56, "mean_absolute_difference_as_percent_of_the_mean_size": 4.0, "mean_absolute_difference_in_changes_between_members_as_percent_of_their_mean_size": 3.9}}}]}